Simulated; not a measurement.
{"formula": "Ba3PdAs2", "space_group": "Pnma", "property": "electric field gradients and quadrupole couplings", "method": {"name": "r²SCAN+rVV10", "program": "dft", "known_error": "In our tests on 74 crystals, 83 quadrupole couplings of various elements lay typically 10% from the measured ones, and within 25% four times in five, though small ones can be far off."}, "notes": ["The gradients are for atoms at rest. Vzz is the tensor's principal value of largest size. A coupling is the size of eQVzz/h, for the isotope's tabulated quadrupole moment Q (Stone, IAEA, INDC(NDS)-0833, 2021). A site's number counts its element's sites in the structure's order."], "caution": "Some of these results are doubtful; see the notes after them.", "structure": {"cell": {"a": 12.874, "b": 4.675, "c": 12.469}, "sites": [["Ba", "4c", 0.0547, 0.25, 0.1225], ["Ba", "4c", 0.218, 0.25, 0.8], ["Ba", "4c", 0.3814, 0.25, 0.0525], ["Pd", "4c", 0.1233, 0.25, 0.3646], ["As", "4c", 0.3003, 0.25, 0.4855], ["As", "4c", 0.4747, 0.25, 0.8112]], "relaxed_in": "r²SCAN+rVV10", "starting_structure": "a calculated one from the Alexandria database"}, "values": {"sites": {"Ba1": {"Vzz_1e21_V_per_m2": 8.87, "asymmetry": 0.27, "isotope": "137Ba", "quadrupole_coupling_size_MHz": 50.6, "highest_NQR_line_MHz": 25.6}, "Ba2": {"Vzz_1e21_V_per_m2": -11.8, "asymmetry": 0.03, "isotope": "137Ba", "quadrupole_coupling_size_MHz": 67.4, "highest_NQR_line_MHz": 33.7}, "Ba3": {"Vzz_1e21_V_per_m2": 15.7, "asymmetry": 0.02, "isotope": "137Ba", "quadrupole_coupling_size_MHz": 89.5, "highest_NQR_line_MHz": 44.7}, "Pd": {"Vzz_1e21_V_per_m2": null}, "As1": {"Vzz_1e21_V_per_m2": -8.22, "asymmetry": 0.82, "Vzz_axis": "along b", "isotope": "75As", "quadrupole_coupling_size_MHz": 61.8, "highest_NQR_line_MHz": 34.2}, "As2": {"Vzz_1e21_V_per_m2": 9.48, "asymmetry": 0.62, "Vzz_axis": "along b", "isotope": "75As", "quadrupole_coupling_size_MHz": 71.3, "highest_NQR_line_MHz": 37.9}}}, "ground_state": {"method": "r²SCAN+rVV10", "program": "dft", "energy_above_hull_meV_per_atom": 2, "magnetic_order": "none"}, "notes_on_the_results": {"notes": ["In 10²¹ V/m², Vzz comes out as +23.6 (asymmetry 0.12) at Pd. That isn't given as a value, since it's what is left of large parts that cancel, on which our codes have disagreed.", "By Löwdin's projections, As1's p orbital along the axis of Vzz holds 1.37 electrons, and the two across it 1.29 each on average; As2's p orbital along the axis of Vzz holds 1.23 electrons, and the two across it 1.34 each on average. These counts move charge from anions to cations, so they compare only between sites with like neighbours, and to about 0.03 electron. In our tests an imbalance of under 0.2 electron followed the gradient poorly.", "Where the asymmetry is near 1, Vzz's sign and axis say little.", "The remaining notes are on the crystal's structure and ground state.", "In r²SCAN+rVV10, a gap as narrow as this crystal's is often half the real one, or less."]}, "run_times": {"this_property": ["r²SCAN+rVV10 single point with electric field gradients (24 atoms, 72 k-points): 45 s on 16 vCPUs (Intel Xeon).", "r²SCAN+rVV10 single point (24 atoms, 72 k-points): 27 s on 16 vCPUs (AMD EPYC).", "Together these used 19 vCPU-minutes."]}}